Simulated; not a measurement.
{"material": "amorphous SiO₂/largely crystalline HfO₂ with an oxide layer of 50% Bi and 50% La", "family": "dipole layers between amorphous silica and largely crystalline hafnia", "design": {"dopant": "La", "codopant": "Bi", "share": 50}, "added_cations_1e14_per_cm2": {"Bi": 3.63, "La": 3.63}, "method": "Learned potentials made this structure. NEP89 quenched the two films, and PET-MAD relaxed them, and then, with every mass set to 25 u, melted the middle of the stack at 5000 K, held it at 3200 K for 4.5 ps, cooled it to 1400 K in 9 ps and then to 100 K, and relaxed it. r²SCAN at 500 eV (PAW, Γ point, dipole correction) then relaxed it for up to 12 steps, towards 0.12 eV/Å. Atoms tagged 0 stayed where the potentials put them, and those tagged 2 moved as one body. The undoped stacks' and crystalline oxides' values were calculated beforehand in the DFT code, with the same PAW files. A threshold shift is the vacuum step of a blank, which is the same stack with a layer of HfO₂, less this stack's.", "check_against_measurements": "This method missed its check: for six elements, differences between mean shifts were 0.32 V off, where 0.25 was allowed and predicting no change gives 0.44. That supports a large change's direction, and not its size. The other quantities are unchecked. No measured shift was compared for Bi.", "limits": "There is no silicon channel, gate metal or fixed charge, and the layer was put at the interface by hand. The potentials have no explicit long-range electrostatics. PET-MAD's energies favour large dipoles more than r²SCAN's do, so it probably exaggerates differences between layers. The slab's free faces can set its gap. The melt's height is fixed by an assumed volume for each oxide, which the added thickness mostly repeats.", "note": "This is one small glass. Its step scatters from glass to glass by 0.6 to 1.2 V, depending on the layer, so only the mean of many is a prediction. A state's shares are as the DFT code divides it among the atoms, and another division would give other shares.", "zero_of_the_shifts": "The blank only adds HfO₂ to HfO₂, which should shift nothing, yet its vacuum step lies 0.26 ± 0.05 V from that of the stack with no layer, for an unknown cause. So the zero of these shifts is unsure by about that much, and those from the blank were mostly more negative than the measured ones.", "threshold_shift_of_all_cells_V": {"mean": -0.727, "standard_error": 0.077, "cells": 128, "mean_from_the_stack_with_no_layer": -0.463}, "r2SCAN": {"vacuum_step_hafnia_less_silica_eV": -0.449, "slab_gap_eV": 3.821, "highest_filled_state_shares": {"Si": 0.0, "O": 0.94, "Hf": 0.04, "Bi": 0.02, "La": 0.01}, "lowest_empty_state_shares": {"Si": 0.01, "O": 0.44, "Hf": 0.09, "Bi": 0.44, "La": 0.02}, "threshold_shift_V": -0.402, "largest_force_left_eV_per_angstrom": 0.072, "dopants": {"Bi": {"effective_coordination_number": 2.88, "oxygen_bond_angstrom": 2.109, "share_of_its_oxygens_on_Si": 0.08, "share_of_its_oxygens_on_Hf": 0.77}, "La": {"effective_coordination_number": 5.99, "oxygen_bond_angstrom": 2.46, "share_of_its_oxygens_on_Si": 0.24, "share_of_its_oxygens_on_Hf": 0.67}}, "Si_O_Si_bridges": 45, "oxygens_on_one_Si": 6, "O_O_bonds": 0}, "structure_from_the_learned_potentials": {"cell_angstrom": [10.5, 10.5, 30.0], "elements": "Si O Si O O O O O O Si O O O O Si Si O Si O Si O O O O Si O Si Si O O Si O O Si Si Si O O O Si O Si O O O Si Si Si Si O O O O O O O O O O O Si Si O O Si O O Si O O O O O O O Hf Hf O O Hf O O O Hf O O Hf O Hf O O Hf O Hf O O Hf Hf O O Hf O O Hf O O O O Hf Hf Hf O O O O O Hf O Hf O O O O O O O O Hf Hf O O O Hf Hf Hf O O O O O O Hf Hf O Bi O O O Bi O O La O La O O O La O Bi O O Bi La", "tags": "00010100001101010001111001111001111101100101001000011001000111011110001111212111112121212121211111221211212122221112212222211211122122121222122211111111111111111111", "positions_angstrom": [[9.522, 5.212, 6.639], [1.116, 10.161, 7.85], [8.882, 2.516, 6.632], [0.751, 0.172, 12.192], [2.77, 6.05, 5.807], [0.624, 5.258, 12.561], [8.828, 3.955, 5.855], [6.67, 3.954, 9.205], [2.35, 8.626, 5.925], [1.227, 9.735, 6.26], [3.014, 1.573, 15.393], [0.45, 8.151, 12.827], [7.623, 1.512, 6.365], [4.286, 8.31, 10.224], [9.323, 7.994, 6.579], [3.401, 4.529, 9.381], [2.025, 3.406, 5.544], [4.542, 7.228, 9.09], [2.175, 1.933, 7.595], [1.616, 1.403, 11.613], [8.684, 1.052, 10.649], [0.216, 1.557, 9.136], [4.206, 3.165, 9.671], [5.944, 7.46, 8.271], [6.15, 8.318, 6.891], [1.113, 3.461, 20.404], [3.331, 2.454, 14.097], [10.424, 7.998, 9.645], [2.401, 0.992, 10.207], [8.635, 5.38, 8.007], [1.447, 2.0, 6.138], [6.858, 9.625, 10.816], [5.966, 2.042, 11.12], [6.558, 9.164, 12.388], [1.432, 5.845, 11.322], [9.757, 2.213, 10.226], [1.71, 0.561, 5.417], [2.132, 4.681, 10.361], [5.213, 8.174, 12.54], [3.375, 7.465, 6.375], [9.518, 6.581, 5.797], [6.124, 1.72, 12.712], [7.717, 8.217, 6.471], [4.467, 5.73, 9.658], [3.365, 7.484, 8.0], [2.111, 4.739, 6.52], [1.244, 9.15, 11.917], [8.258, 4.146, 8.982], [6.875, 0.624, 7.532], [3.033, 4.495, 7.816], [9.944, 7.774, 8.085], [6.18, 0.143, 13.054], [0.371, 2.472, 11.432], [5.924, 9.937, 6.984], [8.842, 2.826, 8.23], [9.162, 8.843, 10.235], [4.935, 7.755, 5.92], [0.576, 4.932, 7.019], [10.242, 9.147, 5.891], [0.334, 6.552, 10.274], [8.189, 10.104, 10.009], [5.727, 2.66, 9.648], [5.98, 1.523, 8.524], [8.166, 5.172, 13.466], [3.785, 8.062, 11.742], [9.062, 3.74, 10.365], [2.988, 4.013, 14.379], [1.67, 0.915, 8.747], [10.326, 1.927, 6.26], [8.086, 10.448, 8.377], [1.158, 8.897, 10.271], [2.85, 9.265, 12.262], [3.111, 1.319, 18.727], [5.517, 7.747, 16.013], [1.514, 4.638, 24.578], [3.012, 2.451, 20.457], [8.519, 6.083, 23.048], [2.175, 6.809, 16.059], [6.11, 9.314, 20.205], [10.276, 5.118, 20.302], [10.096, 8.122, 16.022], [8.751, 8.607, 19.82], [6.762, 2.247, 22.572], [1.866, 1.484, 17.153], [1.507, 2.194, 24.516], [9.401, 2.198, 15.566], [3.262, 3.49, 24.155], [8.549, 6.077, 20.956], [6.764, 3.497, 24.159], [1.671, 3.478, 17.085], [5.017, 9.888, 24.575], [1.487, 8.518, 16.744], [10.26, 7.49, 22.558], [10.27, 1.865, 20.241], [0.84, 10.454, 16.145], [9.968, 5.81, 18.494], [7.57, 10.355, 19.133], [4.266, 10.058, 19.362], [6.767, 10.217, 22.762], [8.52, 9.895, 24.573], [3.587, 6.222, 19.882], [3.267, 4.961, 22.763], [4.586, 1.019, 20.784], [7.045, 7.514, 20.444], [10.263, 10.216, 22.751], [3.801, 4.162, 20.05], [3.262, 2.24, 22.567], [5.278, 6.398, 20.866], [5.017, 0.832, 23.053], [10.267, 8.744, 24.141], [1.514, 0.828, 23.04], [10.255, 2.244, 22.561], [7.346, 1.767, 18.635], [6.019, 4.719, 15.551], [8.488, 9.737, 17.424], [8.515, 2.202, 24.524], [5.017, 6.079, 23.052], [9.042, 3.519, 19.878], [3.268, 8.742, 24.145], [6.777, 7.495, 22.566], [3.27, 7.488, 22.562], [3.269, 10.213, 22.754], [5.011, 4.64, 24.583], [0.558, 8.27, 18.424], [2.547, 2.018, 12.733], [1.516, 7.447, 24.511], [8.668, 0.724, 20.785], [1.851, 4.898, 15.746], [9.038, 7.605, 17.768], [8.526, 7.451, 24.523], [6.766, 4.968, 22.769], [5.703, 10.186, 17.938], [8.514, 0.836, 23.046], [1.516, 6.074, 23.044], [6.063, 6.108, 17.044], [5.01, 2.197, 24.529], [3.163, 9.653, 17.205], [5.022, 7.448, 24.521], [8.516, 4.645, 24.58], [10.265, 4.962, 22.759], [4.3, 6.146, 18.106], [6.772, 8.745, 24.151], [10.262, 3.491, 24.151], [1.518, 9.888, 24.566], [6.797, 3.333, 19.889], [2.793, 6.748, 11.766], [1.478, 6.25, 20.781], [0.21, 1.432, 18.388], [4.979, 9.698, 16.011], [10.477, 4.854, 15.241], [3.17, 8.439, 19.822], [8.951, 4.002, 17.108], [4.886, 2.342, 13.596], [0.809, 8.737, 20.594], [7.051, 7.256, 18.479], [7.317, 2.667, 13.248], [6.905, 4.499, 18.174], [9.387, 7.036, 14.051], [1.441, 0.781, 20.922], [6.167, 4.675, 13.552], [8.196, 6.285, 16.441], [7.748, 8.496, 13.182], [9.312, 0.082, 15.573], [9.7, 3.503, 13.414]]}, "structure_after_r2SCAN": {"cell_angstrom": [10.5, 10.5, 30.0], "elements": "Si O Si O O O O O O Si O O O O Si Si O Si O Si O O O O Si O Si Si O O Si O O Si Si Si O O O Si O Si O O O Si Si Si Si O O O O O O O O O O O Si Si O O Si O O Si O O O O O O O Hf Hf O O Hf O O O Hf O O Hf O Hf O O Hf O Hf O O Hf Hf O O Hf O O Hf O O O O Hf Hf Hf O O O O O Hf O Hf O O O O O O O O Hf Hf O O O Hf Hf Hf O O O O O O Hf Hf O Bi O O O Bi O O La O La O O O La O Bi O O Bi La", "tags": "00010100001101010001111001111001111101100101001000011001000111011110001111212111112121212121211111221211212122221112212222211211122122121222122211111111111111111111", "positions_angstrom": [[9.522, 5.212, 6.639], [1.116, 10.161, 7.85], [8.882, 2.516, 6.632], [0.843, 0.275, 12.202], [2.77, 6.05, 5.807], [0.742, 5.374, 12.548], [8.828, 3.955, 5.855], [6.67, 3.954, 9.205], [2.35, 8.626, 5.925], [1.227, 9.735, 6.26], [3.244, 1.88, 15.272], [0.548, 8.219, 12.716], [7.623, 1.512, 6.365], [4.349, 8.341, 10.2], [9.323, 7.994, 6.579], [3.424, 4.537, 9.375], [2.025, 3.406, 5.544], [4.542, 7.228, 9.09], [2.175, 1.933, 7.595], [1.684, 1.505, 11.585], [8.734, 1.068, 10.656], [0.22, 1.562, 9.127], [4.212, 3.166, 9.666], [5.944, 7.46, 8.271], [6.15, 8.318, 6.891], [1.53, 3.927, 20.187], [3.46, 2.724, 13.944], [10.462, 8.068, 9.628], [2.436, 1.044, 10.18], [8.635, 5.38, 8.007], [1.447, 2.0, 6.138], [6.866, 9.703, 10.798], [6.061, 2.087, 11.075], [6.595, 9.322, 12.388], [1.532, 5.947, 11.301], [9.79, 2.238, 10.23], [1.71, 0.561, 5.417], [2.178, 4.739, 10.363], [5.274, 8.305, 12.542], [3.375, 7.465, 6.375], [9.518, 6.581, 5.797], [6.239, 1.89, 12.67], [7.717, 8.217, 6.471], [4.497, 5.73, 9.644], [3.365, 7.484, 8.0], [2.111, 4.739, 6.52], [1.315, 9.262, 11.852], [8.258, 4.146, 8.982], [6.875, 0.624, 7.532], [3.033, 4.495, 7.816], [9.944, 7.774, 8.085], [6.216, 0.312, 13.031], [0.422, 2.547, 11.4], [5.924, 9.937, 6.984], [8.842, 2.826, 8.23], [9.176, 8.867, 10.222], [4.935, 7.755, 5.92], [0.576, 4.932, 7.019], [10.242, 9.147, 5.891], [0.453, 6.647, 10.236], [8.212, 10.139, 10.008], [5.733, 2.671, 9.629], [5.98, 1.523, 8.524], [8.258, 5.409, 13.251], [3.863, 8.154, 11.73], [9.085, 3.762, 10.35], [3.1, 4.284, 14.136], [1.67, 0.915, 8.747], [10.326, 1.927, 6.26], [8.086, 10.448, 8.377], [1.175, 9.034, 10.207], [2.921, 9.373, 12.187], [3.465, 1.755, 18.546], [5.913, 8.243, 15.911], [1.962, 5.11, 24.399], [3.429, 2.916, 20.271], [8.967, 6.555, 22.869], [2.43, 7.122, 15.832], [6.522, 9.781, 20.019], [10.692, 5.572, 20.127], [10.406, 8.478, 15.86], [9.14, 9.068, 19.616], [7.21, 2.719, 22.393], [2.142, 1.857, 17.026], [1.955, 2.666, 24.337], [9.646, 2.482, 15.464], [3.711, 3.962, 23.976], [8.995, 6.572, 20.779], [7.212, 3.969, 23.98], [1.918, 3.844, 16.86], [5.465, 10.361, 24.396], [1.827, 8.867, 16.54], [10.709, 7.962, 22.378], [10.667, 2.335, 20.114], [1.134, 10.808, 16.0], [10.334, 6.196, 18.306], [7.972, 10.829, 18.956], [4.655, 10.527, 19.215], [7.215, 10.689, 22.583], [8.968, 10.367, 24.394], [3.98, 6.709, 19.763], [3.715, 5.433, 22.584], [5.031, 1.517, 20.581], [7.448, 7.982, 20.285], [10.711, 10.688, 22.572], [4.229, 4.622, 19.889], [3.71, 2.712, 22.388], [5.706, 6.853, 20.702], [5.465, 1.304, 22.874], [10.715, 9.216, 23.962], [1.963, 1.3, 22.861], [10.704, 2.716, 22.382], [7.769, 2.259, 18.494], [6.125, 5.198, 15.36], [8.817, 10.136, 17.238], [8.963, 2.674, 24.345], [5.465, 6.552, 22.872], [9.424, 3.98, 19.782], [3.716, 9.214, 23.966], [7.225, 7.967, 22.387], [3.718, 7.96, 22.383], [3.717, 10.685, 22.575], [5.459, 5.113, 24.404], [0.942, 8.637, 18.236], [2.645, 2.161, 12.65], [1.964, 7.919, 24.331], [9.098, 1.157, 20.621], [1.996, 5.237, 15.488], [9.392, 7.976, 17.615], [8.974, 7.923, 24.344], [7.214, 5.44, 22.59], [6.066, 10.713, 17.78], [8.963, 1.308, 22.867], [1.964, 6.547, 22.865], [6.374, 6.542, 16.885], [5.458, 2.67, 24.35], [3.49, 10.009, 17.055], [5.47, 7.92, 24.342], [8.964, 5.117, 24.401], [10.714, 5.434, 22.58], [4.643, 6.658, 17.982], [7.22, 9.217, 23.972], [10.71, 3.963, 23.972], [1.966, 10.361, 24.386], [7.123, 3.8, 19.76], [2.896, 6.828, 11.748], [1.894, 6.711, 20.603], [0.497, 1.845, 18.251], [5.309, 10.172, 15.886], [10.584, 5.143, 15.147], [3.561, 8.919, 19.701], [9.27, 4.268, 17.074], [5.009, 2.619, 13.461], [1.173, 9.212, 20.405], [7.422, 7.633, 18.342], [7.445, 2.822, 13.177], [7.18, 4.898, 17.995], [9.443, 7.256, 14.036], [1.867, 1.256, 20.747], [6.26, 4.936, 13.383], [8.478, 6.665, 16.295], [7.818, 8.711, 13.163], [9.618, 0.36, 15.382], [9.773, 3.708, 13.343]]}, "run_times": ["melt and quench of 2 cells with the learned potential PET-MAD, 64 runs (164 atoms): 2,328 to 7,603 s each on 4 vCPUs (AMD EPYC, Intel Xeon).", "r²SCAN relaxation, 128 runs (164 atoms): 131 to 1,027 s each on 16 vCPUs (AMD EPYC, Intel Xeon).", "HSE06 single point, 4 runs (164 atoms): 417 to 1,067 s each on 16 vCPUs (AMD EPYC, Intel Xeon)."]}